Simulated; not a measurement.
{"formula": "ZrTe2", "space_group": "P-3m1", "property": "shifts of the vibrations at Γ with pressure", "method": {"name": "harmonic modes at Γ, from force constants by displacements in r²SCAN+rVV10, in cells with 2% less and more volume, with the shape and atoms relaxed", "program": "The DFT code, with our own scripts for the modes and their slopes", "known_error": "In our only test on a metal, Sb, the slope was nearly twice the measured one, while in 14 insulators without moments, half of 62 measured slopes, all under 10 cm⁻¹ per GPa, were met within 0.4."}, "notes": ["A Grüneisen parameter is −d ln ν/d ln V, and a slope is that times the frequency over the bulk modulus, both at zero pressure and 0 K.", "In our tests, two codes' Grüneisen parameters differed by up to 0.15 for lines above 170 cm⁻¹, and mostly by up to 0.4 for those from 90 to 150, and none under 90 was compared. For a line near 90 cm⁻¹ that pressure softens fast, they were −5.9 and −4.4.", "The k-points can move a metal's low modes far: in our tests a denser mesh raised one by half in one metal, and made a large imaginary one real in another.", "The values leave out spin–orbit coupling."], "caution": "Some of these results are doubtful; see the notes after them.", "structure": {"cell": {"a": 3.991, "c": 6.723}, "sites": [["Zr", "1a", 0, 0, 0], ["Te", "2d", "1/3", "2/3", 0.2631]], "relaxed_in": "r²SCAN+rVV10", "starting_structure": "a calculated one from the Materials Project"}, "values": {"highest_mode_slope_cm-1_per_GPa": 6.6, "highest_mode_gruneisen_parameter": 0.75, "least_gruneisen_parameter_of_modes_from_50_cm-1": 0.4, "modes": [{"frequency_cm-1": 104, "symmetry": "Eg", "allowed_in": "Raman", "gruneisen_parameter": 0.4, "slope_cm-1_per_GPa": 1.8, "kinetic_energy_and_motion": "Te 100%"}, {"frequency_cm-1": 112, "symmetry": "Eu", "allowed_in": "infrared", "gruneisen_parameter": 1.5, "slope_cm-1_per_GPa": 6.9, "kinetic_energy_and_motion": "Zr 74%, Te 26%; stretches Zr–Te"}, {"frequency_cm-1": 143, "symmetry": "A1g", "allowed_in": "Raman", "gruneisen_parameter": 0.8, "slope_cm-1_per_GPa": 4.9, "kinetic_energy_and_motion": "Te 100%"}, {"frequency_cm-1": 216, "symmetry": "A2u", "allowed_in": "infrared", "gruneisen_parameter": 0.75, "slope_cm-1_per_GPa": 6.6, "kinetic_energy_and_motion": "Zr 74%, Te 26%; stretches Zr–Te"}], "bulk_modulus_GPa": 25, "percent_change_of_axes_for_1_percent_of_volume": {"a": 0.21, "c": 0.59}}, "ground_state": {"method": "r²SCAN+rVV10", "program": "dft", "energy_above_hull_meV_per_atom": 0, "magnetic_order": "none"}, "notes_on_the_results": {"notes": ["If it's really a metal, free electrons largely hide the infrared lines.", "A separate calculation of its harmonic spectrum, by frozen waves, found no imaginary mode at its own wavevectors.", "The remaining notes are on the crystal's structure and ground state.", "Spin–orbit coupling takes the ground state's density of states at the Fermi level from 0.20 to 0.26 per eV per atom."]}, "run_times": {"this_property": ["r²SCAN+rVV10 relaxation in a fixed cell, 7 runs (3 atoms, 2,890 k-points): from 6 s (1 step) to 44 s (4 steps) on 16 vCPUs, summing to 2.2 min.", "r²SCAN+rVV10 finite-difference Γ-point phonons with their ground state, 3 runs (3 atoms, 2,890 k-points): 38 s to 2.1 min each on 16 vCPUs (AMD EPYC), summing to 3.3 min.", "Together these used 89 vCPU-minutes."]}}